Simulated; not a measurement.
{"formula": "Ca2YIrO6", "space_group": "P2_1/c", "property": "lattice thermal conductivity", "of": {"temperature_K": 300}, "method": {"name": "harmonic phonons by finite displacements in r²SCAN", "program": "Our DFT code for the forces and phonopy 4.13 for the interpolation, with our own scripts for the force constants and sums", "known_error": "In our tests of r²SCAN, 11 of 136 crystals with a measured structure had an imaginary mode, and in 7 crystals whose lowest mode was at 20i to 73i cm⁻¹, VASP's lay within 9 cm⁻¹ of it."}, "notes": ["The electrons are smeared by 0.15 eV, which weakens any anomaly that comes from the Fermi surface.", "The k-points can move a metal's low modes far: in our tests a denser mesh raised one by half in one metal, and made a large imaginary one real in another.", "The spectrum is that of this magnetic state, and weak moments that the real metal lacks could hide an instability.", "Wavevectors q are in the reciprocal axes of the conventional cell.", "The values leave out spin–orbit coupling.", "The remaining notes are on the crystal's structure and ground state.", "Without a U, r²SCAN can turn an insulating oxide or halide with moments into a metal.", "The magnetic orders were compared without spin–orbit coupling, which is strong on Ir, and can change which is lowest.", "r²SCAN can give a metal moments that are too large, or that the real one lacks, and can choose the wrong order."], "caution": "Some of these results are doubtful; see the notes after them.", "structure": {"cell": {"a": 5.552, "b": 5.776, "c": 9.64, "beta": 124.23}, "sites": [["Ca", "4e", 0.2688, 0.0582, 0.7504], ["Y", "2a", 0, 0, 0], ["Ir", "2d", 0.5, 0, 0.5], ["O", "4e", 0.1583, 0.0423, 0.2684], ["O", "4e", 0.2686, 0.6869, 0.0542], ["O", "4e", 0.3811, 0.2161, 0.0617]], "relaxed_in": "r²SCAN", "starting_structure": "a calculated one from the Alexandria database"}, "values": {"conductivity_W_per_m_K": null}, "ground_state": {"method": "r²SCAN", "program": "our DFT code", "energy_above_hull_meV_per_atom": 43, "magnetic_order": "ferromagnetic"}, "notes_on_the_results": {"notes": ["No conductivity was calculated, since the Boltzmann equation needs every phonon to be real.", "The imaginary modes weren't calculated again with more k-points, although too few can make one where the bands are steep.", "There are imaginary modes at 2 of the 8 wavevectors that were calculated. The lowest calculated mode is 186i cm⁻¹ at q = (0, 1/2, 1/2). It has 72% of its kinetic energy on O and 20% on Ca. O moves furthest. So in r²SCAN the crystal would distort at 0 K, but that functional can invent such a mode in a magnetic metal. In our test it gave a stable ferromagnet (hcp Co) a mode of about 250i cm⁻¹ in two codes, where PBEsol has a real one at 266 cm⁻¹.", "The remaining notes are on the crystal's structure and ground state.", "Spin–orbit coupling takes the ground state's density of states at the Fermi level from 0.28 to 0.21 per eV per atom.", "By the formula's charges, its Ir has four 5d electrons, and in an octahedron spin–orbit coupling usually leaves such an ion with no moment (J = 0). So the real crystal may well have no moments on Ir, and no order of them. In our tests K₂OsBr₆ and Ba₂YIrO₆ kept their moments even with the coupling, though both are really non-magnetic (Warzanowski et al., doi:10.1103/PhysRevB.108.125120, 2023; and Hammerath et al., arXiv:1707.06027, 2017)."]}, "run_times": {"this_property": ["Our DFT code, r²SCAN single point, 145 runs (spin-polarised): from 36 s (20 atoms, 192 k-points) to 6.9 min (40 atoms, 96 k-points) on 16 vCPUs, summing to 7.7 h.", "phonopy, phonon spectrum and thermal properties from given force constants (20 atoms): 3 s on 4 vCPUs (Intel Xeon).", "phonopy, phonon density of states from given force constants (20 atoms): 2 s on 4 vCPUs (Intel Xeon).", "Together these used 122 vCPU-hours."]}}